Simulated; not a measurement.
{"formula": "La3WO6Cl3", "space_group": "P6_3/m", "property": "lattice thermal conductivity", "of": {"temperature_K": 600}, "method": {"name": "the phonons' Boltzmann equation with three-phonon, four-phonon and isotope scattering, and wave-like tunnelling between branches, on forces from r²SCAN", "program": "The DFT code, phono3py 4.13 and FourPhonon 1.3, with our own scripts for the force constants", "known_error": "In our test of r²SCAN near 300 K on 7 crystals with such strongly damped phonons, it was typically a factor of 1.4 from the measured value, and mostly too low."}, "notes": ["The conductivity is a mean over directions, for the perfect lattice as it is at 0 K, whether or not that survives to this temperature.", "The force constants were fitted to the forces in 54 randomly displaced supercells, with Born charges found by perturbation theory with r²SCAN.", "The strongest bonds set the cubic forces' share, which says little of a loosely held atom.", "The carriers' medians are weighted by the heat that each mode carries, and that of the free path needn't be the product of the other two. These medians follow whichever modes still carry the heat, so more scattering can raise them.", "The carriers' speed along a direction is only its part that way, and the figures that name no direction are of the mean.", "Branches are counted from the lowest at each wavevector.", "The phonons' mesh has 225 wavevectors, and a listed mode's share of the heat is that of all its equivalent wavevectors together. The modes nearest Γ also stand for the longer waves that the mesh misses, so their shares, and those of the lowest frequencies, depend on the mesh.", "Tunnelling between branches is in the conductivity, and is left out of the shares of the heat and of the medians.", "Wavevectors q are in the reciprocal axes of the conventional cell.", "The values leave out spin–orbit coupling.", "The remaining notes are on the crystal's structure and ground state.", "In a wide-gap oxide of Ti, V, Nb, Ta, Mo or W, the gap in r²SCAN is typically 0 to 15% below the measured edge of absorption, by our tests."], "caution": "Some of these results are doubtful; see the notes after them.", "structure": {"cell": {"a": 9.446, "c": 5.447}, "sites": [["La", "6h", 0.4054, 0.0899, 0.25], ["W", "2c", "1/3", "2/3", 0.25], ["O", "12i", 0.1635, 0.5273, 0.0229], ["Cl", "6h", 0.0476, 0.8062, 0.25]], "relaxed_in": "r²SCAN", "starting_structure": "a measured one from the Crystallography Open Database"}, "values": {"conductivity_W_per_m_K": 1.8, "conductivity_by_axis_W_per_m_K": {"a": 1.3, "b": 1.3, "c": 2.8}, "isotopically_pure_conductivity_W_per_m_K": 1.8, "conductivity_in_100_nm_grains_W_per_m_K": 1.6, "conductivity_by_axis_within_one_100_nm_grain_W_per_m_K": {"a": 1.1, "b": 1.1, "c": 2.5}, "frequency_below_which_heat_is_carried_in_100_nm_grains_cm-1": {"50%": 61, "90%": 377}, "percent_of_heat_by_the_lowest_three_branches_in_100_nm_grains": 63, "lattice_thermal_diffusivity_mm2_per_s": 0.74, "isochoric_heat_capacity_MJ_per_m3_K": 2.42, "heat_carriers": {"median_free_path_nm": 11, "median_speed_km_per_s": 2.6, "median_lifetime_ps": 4.5, "percent_of_heat_capacity_that_carries_half_the_heat": 0.87}, "heat_carriers_along_the_best_direction": {"median_speed_km_per_s": 2.0, "median_lifetime_ps": 2.8, "percent_of_heat_capacity_that_carries_half_the_heat": 1.4}, "heat_carriers_along_the_worst_direction": {"median_speed_km_per_s": 1.9, "median_lifetime_ps": 5.7, "percent_of_heat_capacity_that_carries_half_the_heat": 0.23}, "frequency_below_which_heat_is_carried_cm-1": {"50%": 52, "90%": 353}, "percent_of_heat_by_frequency_cm-1": {"0 to 50": 46, "50 to 100": 31, "100 to 150": 5, "150 to 200": 4, "200 to 250": 3, "250 to 300": 0, "300 to 350": 1, "350 to 400": 4, "400 to 450": 2, "450 to 500": 1, "over 500": 4}, "percent_of_heat_by_branch": {"1": 24, "2": 25, "3": 20, "4": 2, "5": 3, "6": 1, "7 to 78": 25}, "modes_that_carry_the_most_heat": [{"branch": 2, "at": "q = (1/5, 0, 1/9)", "equivalent_wavevectors": 12, "frequency_cm-1": 34, "speed_km_per_s": 3.0, "lifetime_ps": 11, "percent_of_heat": 5.7}, {"branch": 3, "at": "q = (1/5, 0, 1/9)", "equivalent_wavevectors": 12, "frequency_cm-1": 52, "speed_km_per_s": 4.4, "lifetime_ps": 4.9, "percent_of_heat": 5.6}, {"branch": 3, "at": "q = (1/5, 0, 0)", "equivalent_wavevectors": 6, "frequency_cm-1": 41, "speed_km_per_s": 4.8, "lifetime_ps": 6.8, "percent_of_heat": 5.5}, {"branch": 1, "at": "q = (1/5, 0, 1/9)", "equivalent_wavevectors": 12, "frequency_cm-1": 29, "speed_km_per_s": 2.7, "lifetime_ps": 11, "percent_of_heat": 4.7}, {"branch": 1, "at": "q = (1/5, 0, 0)", "equivalent_wavevectors": 6, "frequency_cm-1": 22, "speed_km_per_s": 2.6, "lifetime_ps": 18, "percent_of_heat": 4.5}, {"branch": 3, "at": "q = (0, 0, 1/9)", "equivalent_wavevectors": 2, "frequency_cm-1": 38, "speed_km_per_s": 5.4, "lifetime_ps": 12, "percent_of_heat": 3.9}, {"branch": 2, "at": "q = (1/5, 0, 0)", "equivalent_wavevectors": 6, "frequency_cm-1": 23, "speed_km_per_s": 2.7, "lifetime_ps": 15, "percent_of_heat": 3.8}, {"branch": 2, "at": "q = (1/5, 1/5, 1/9)", "equivalent_wavevectors": 12, "frequency_cm-1": 46, "speed_km_per_s": 2.8, "lifetime_ps": 5.8, "percent_of_heat": 2.1}], "heat_capacity_weighted_anharmonic_linewidth_percent_of_frequency": 4.0, "cubic_forces_at_classical_thermal_displacements_percent_of_harmonic": 20, "four_phonon_percent_of_heat_carrying_phonons_scattering": 9, "tunnelling_percent_of_conductivity": 22}, "ground_state": {"method": "r²SCAN", "program": "dft", "energy_above_hull_meV_per_atom": 0, "magnetic_order": "none"}, "notes_on_the_results": {"notes": ["The conductivity would be 9% higher without four-phonon scattering, and unchanged in the relaxation-time approximation.", "Our own correction for the longest sound waves, which phono3py's mesh samples poorly, gives 12% of the conductivity.", "The grains' walls are taken to scatter every phonon. The conductivity in grains includes 0.40 W/(m K) of tunnelling, which was calculated again with the walls' scattering added to the modes' widths. The values by axis within one grain include tunnelling.", "Tunnelling isn't calculated again for the mean values without four-phonon scattering and with one isotope of each element, but is held at 0.40 W/(m K).", "By the fitted force constants, the lowest optical mode at Γ is 82 cm⁻¹, moving the atoms mostly along c, with 51% of its kinetic energy on La and 43% on W; and the lowest mode of the waves that double the cell, at M, is 46 cm⁻¹, with 55% of its kinetic energy on La, 25% on W and 12% on O. A mode can be low because its atoms are heavy, so these shares needn't show which atom is held most loosely.", "At 600 K its phonons are strongly damped. Heat then also shifts their frequencies, which is left out, and can change the value by a third or more.", "A separate calculation of its harmonic spectrum, by frozen waves, found no imaginary mode at its own wavevectors."]}, "run_times": {"this_property": ["Drawing of randomly displaced supercells: 2 s on 4 vCPUs (AMD EPYC).", "r²SCAN single point, 58 runs: from 11 s (78 atoms, 4 k-points) to 35 s (130 atoms, 4 k-points) on 16 vCPUs, summing to 20 min.", "r²SCAN DFPT permittivity and Born charges with their ground state (26 atoms, 45 k-points, further k-points of its own for the field's response): 30 s on 16 vCPUs (AMD EPYC).", "phono3py and FourPhonon, phonon Boltzmann transport with three-phonon scattering and randomly sampled four-phonon processes, after a fit of force constants to given forces (26 atoms, 225 three-phonon q-points): 4.2 min on 16 vCPUs (AMD EPYC).", "Together these used 6.7 vCPU-hours."]}}